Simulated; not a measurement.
{"formula": "Na3GaRh2O6", "space_group": "C2/m", "property": "spin–orbit splittings at the band edges", "method": {"name": "r²SCAN with spin–orbit coupling", "program": "dft", "known_error": "In our tests on 11 semiconductors with no atom heavier than tellurium, r²SCAN's split-off energies were typically 5% under the measured ones (in Carrier and Wei, arXiv:cond-mat/0403409), while its gaps are usually too narrow, and its spin splittings have had only one test against measurement (Sakano et al., arXiv:1205.3005)."}, "notes": ["The bands, and so the gap, were made self-consistent with spin–orbit coupling, with no atom moved.", "The crystal has an inversion, which with time reversal keeps every level twofold, so no band's spins are split.", "Coordinates of k are in the reciprocal axes of the conventional cell.", "The remaining notes are on the crystal's structure and ground state.", "In our tests on compounds of Rh, Ir, Pd, Pt or Au with oxygen or a halogen, the gap in r²SCAN was typically 30 to 50% narrower than HSE06's, which may itself be too wide."], "structure": {"cell": {"a": 5.315, "b": 9.204, "c": 5.481, "beta": 108.83}, "sites": [["Na", "2a", 0, 0, 0], ["Na", "4g", 0, 0.3298, 0], ["Ga", "2d", 0, 0.5, 0.5], ["Rh", "4h", 0, 0.1666, 0.5], ["O", "4i", 0.2395, 0, 0.7006], ["O", "8j", 0.2303, 0.3364, 0.7001]], "relaxed_in": "r²SCAN", "starting_structure": "a calculated one from the Alexandria database"}, "values": {"r²SCAN_gap_without_the_coupling_eV": 2.17, "r²SCAN_gap_with_the_coupling_eV": 2.16, "valence_top_at": "near k = (0.04, 1, 0.21)", "conduction_bottom_at": "near k = (0.23, 0.99, 0.31)", "valence_spin_splitting_meV": 0, "valence_spin_splitting_coefficient_α_eV_Å": 0, "conduction_spin_splitting_meV": 0, "conduction_spin_splitting_coefficient_α_eV_Å": 0}, "ground_state": {"method": "r²SCAN", "program": "dft", "energy_above_hull_meV_per_atom": 0, "magnetic_order": "none"}, "notes_on_the_results": {"notes": ["Without the coupling, neither edge is a threefold level that lies clear of the other bands, so no split-off energy is given."]}, "run_times": {"this_property": ["r²SCAN+SOC single point with band energies (12 atoms, 84 k-points, with a search for the band edges over many further k-points): 14 s on 16 vCPUs (Intel Xeon)."]}}